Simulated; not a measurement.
{"reaction": "BiH2(NiPr2) → BiH + HNiPr2", "what": "Reductive elimination of H–NiPr2 from (diisopropylamido)dihydridobismuth, in the gas", "ligands": {"NiPr2": "diisopropylamido"}, "about": "Each species is calculated as one uncharged molecule in vacuum, in its lowest form found, whatever its form in a real solid, liquid or vapour. Molecules are chosen to fill series, and some have never been made.", "series": ["Reductive elimination of H–NiPr2 from MH2(NiPr2), in the gas", "Reductive elimination of H–X from BiH2X, in the gas"], "method": {"program": "The DFT code, in Gaussian basis sets, with all electrons and scalar relativity (X2C).", "structures": "Shapes, conformers and spins were searched with the learned potential OrbMol-v2. The lowest few of each spin were then relaxed in PBE0-D3(BJ), which also gave the harmonic vibrations. That used x2c-TZVPPall on C and H, and the energies' basis on other atoms.", "energies": "Single points on those structures, each with a search for lower electronic states, in x2c-TZVPPall (quadruple zeta from K on) with added diffuse functions, and with no counterpoise correction. Open shells are unrestricted, and so is a singlet where that lowers it. Each species has the spin that is lowest in ωB97M-V, which is the main method. ωB97M(2) is a double hybrid.", "CCSD(T)": "On restricted Hartree–Fock orbitals, in x2c-TZVPPall, plus MP2's change on going to x2c-QZVPPall with added diffuse functions. Hf to Hg instead have cc-pwCVTZ-PP and cc-pwCVQZ-PP, with core potentials. The valence is correlated, with any shells just under it, and the rest is frozen. It isn't extrapolated to a complete basis.", "thermal_terms": "An ideal gas at 1 bar, of rigid rotors with PBE0-D3(BJ)'s unscaled harmonic vibrations. The entropy of modes under about 100 cm⁻¹ is damped by Grimme's formula. Only one conformer counts, so entropies and free energies of floppy molecules are rough. All the methods share these terms, and the spin–orbit shift.", "charges_and_bond_orders": "Intrinsic charges and spin populations come from the DFT code's own form of intrinsic atomic orbitals, and bond orders are Wiberg–Mayer indices in similar orbitals.", "spin_orbit_coupling": "Its shift is that of self-consistent two-component PBE0, in a triple-zeta basis with spin–orbit core potentials on heavy atoms. A light degenerate radical has its first-order lowering instead, and a free F, Cl or Br atom has its hydride's shift plus that lowering (an atom's from the DFT code's built-in PBE atom)."}, "check_against_measurements": "This reaction counts as unchecked, as the check had too few cases like it. On 16 measured enthalpies of reductive elimination (of H2, CH4, SiH4 or a halogen, mostly from groups 13 and 14), ωB97M-V is off by a mean of 11 kJ/mol (3.7%), and passes the marks that were set beforehand.", "check_of_the_search": "Of 139 random reactions that were searched again, with 2.5 times the effort and other random starts, 0 of 263 species and 2 of 32 saddles came out over 4 kJ/mol lower. The largest fall in a barrier was 41 kJ/mol (13%). The reaction enthalpies moved by a mean of 0.1 kJ/mol (0.04%). That leaves out 1 whose repeat hadn't ended.", "doubts": ["BiH has a degenerate ground state, whose spin–orbit lowering (about 30 kJ/mol to first order) is treated only roughly, and may be missed in part or wholly. Every method shares that error."], "products_less_reactants": {"enthalpy_at_298_K_kJ_per_mol": {"ωB97M-V": -35.0, "PBE0-D3(BJ)": -30.3, "r²SCAN-D4": -34.9, "ωB97M(2)": -28.5, "CCSD(T)": -29.9}, "agreement": "The 5 values agree on its sign. They span 6 kJ/mol, or 19% of ωB97M-V's.", "its_parts_kJ_per_mol": {"ωB97M-V electronic energy": 0.7, "spin–orbit shift": -44.9, "PBE0-D3(BJ) zero-point energy": 7.4, "heating to 298 K": 1.8}, "PBE0-D3(BJ)_entropy_at_298_K_J_per_mol_K": 147, "ωB97M-V_Gibbs_energy_at_1_bar_kJ_per_mol": {"298 K": -79, "500 K": -109, "700 K": -138}, "D3(BJ)_dispersion's_part_of_PBE0's_value_kJ_per_mol": 19.6}, "barrier": {"path": "One step, in the reactant's spin, in which a hydrogen moves from the centre to the ligand, which leaves. No other mechanism was searched, and one may be faster. No saddle in the product's spin was searched, nor the crossing to it, so the real rate may be higher or lower by powers of ten.", "search": "It's the lowest found in 32 tries with the learned potential OrbMol-v2, refined in PBE0-D3(BJ). Only the potential's own saddle, which lies close by, was followed downhill to both sides.", "check_against_measurements": "This reaction counts as unchecked, as the check had too few cases like it. A check on 9 measured activation energies (of β-hydride elimination from alkyls of B, Al and Ga, and of the decay of SiH4, Si2H6 and GeH4) missed its marks, as only 5 gave a saddle in PBE0. With ωB97M-V added for such saddles, 9 of the same cases give one, and ωB97M-V is off by a mean of 10 kJ/mol (6.3%), and most on Si2H6, whose saddle lies under its products. Its changes between like molecules are 83% off, and too few are clear for a verdict.", "notes": ["The saddle is a singlet, and leads to products of that spin or to their complex. Reaching the triplet product needs a change of spin, and a saddle in that spin may lie lower."], "from_the_separate_reactants_to_the_saddle_without_tunnelling": {"enthalpy_at_298_K_kJ_per_mol": {"ωB97M-V": 134.2, "PBE0-D3(BJ)": 121.9, "r²SCAN-D4": 116.4, "ωB97M(2)": 127.6, "CCSD(T)": 122.7}, "agreement": "The 5 values agree on its sign. They span 18 kJ/mol, or 13% of ωB97M-V's.", "its_parts_kJ_per_mol": {"ωB97M-V electronic energy": 149.8, "spin–orbit shift": -11.3, "PBE0-D3(BJ) zero-point energy": -3.8, "heating to 298 K": -0.7}, "PBE0-D3(BJ)_entropy_at_298_K_J_per_mol_K": -4, "ωB97M-V_Gibbs_energy_at_1_bar_kJ_per_mol": {"298 K": 135, "500 K": 136, "700 K": 137}, "D3(BJ)_dispersion's_part_of_PBE0's_value_kJ_per_mol": -0.5}, "saddle_in_PBE0-D3(BJ)": {"imaginary_wavenumber_cm⁻¹": 1379, "breaking": [{"bond": "Bi–H", "length_Å": 1.858, "order": 0.72}, {"bond": "Bi–N", "length_Å": 2.299, "order": 0.84}], "forming": [{"bond": "N–H", "length_Å": 1.569, "order": 0.24}], "moving_hydrogen's_intrinsic_charge_e": 0.1, "centre's_intrinsic_charge_e": 0.22, "atoms_Å": "Bi 0.000 0.000 0.000; H 0.148 -1.567 -0.852; H 1.074 0.702 -1.344; C 3.662 2.475 -0.434; C 2.516 1.775 0.287; C 2.745 1.748 1.794; N 2.228 0.479 -0.305; C 3.223 -0.581 -0.208; C 3.301 -1.346 -1.520; C 3.006 -1.531 0.961; H 3.776 3.496 -0.063; H 3.471 2.515 -1.507; H 4.613 1.963 -0.273; H 1.615 2.379 0.102; H 3.678 1.236 2.040; H 2.810 2.763 2.191; H 1.929 1.236 2.309; H 4.189 -0.083 -0.056; H 3.524 -0.669 -2.346; H 4.074 -2.115 -1.477; H 2.349 -1.838 -1.731; H 2.980 -1.004 1.914; H 2.060 -2.068 0.845; H 3.804 -2.276 1.004"}}, "rates": {"method": "Transition-state theory for this one path, with no tunnelling or recrossing. It's capped where the step or its reverse would outrun the collisions of hard spheres 5 Å across. No saddle in the product's spin was searched, nor the crossing to it, so the real rate may be higher or lower by powers of ten. It's the forward rate alone, in the high-pressure limit, so a small molecule at a reactor's pressure can be far slower, and a surface far faster. The rates aren't checked against measurements, and an error of 10 kJ/mol changes one 8-fold at 300 °C. The methods share their entropies, whose error can be tenfold too, and isn't in the spread.", "200 °C": {"log10_of_the_rate_per_s": {"ωB97M-V": -2.0, "PBE0-D3(BJ)": -0.7, "r²SCAN-D4": -0.1, "ωB97M(2)": -1.3, "CCSD(T)": -0.7}, "spread_across_methods_in_powers_of_ten": 2.0, "in_ωB97M-V": {"set_by": "the saddle", "ΔH_kJ_per_mol": 133, "log10_of_the_prefactor_of_exp(−ΔH/RT)_per_s": 12.7}}, "300 °C": {"log10_of_the_rate_per_s": {"ωB97M-V": 0.6, "PBE0-D3(BJ)": 1.8, "r²SCAN-D4": 2.3, "ωB97M(2)": 1.2, "CCSD(T)": 1.7}, "spread_across_methods_in_powers_of_ten": 1.6, "in_ωB97M-V": {"set_by": "the saddle", "ΔH_kJ_per_mol": 132, "log10_of_the_prefactor_of_exp(−ΔH/RT)_per_s": 12.7}}, "400 °C": {"log10_of_the_rate_per_s": {"ωB97M-V": 2.5, "PBE0-D3(BJ)": 3.5, "r²SCAN-D4": 3.9, "ωB97M(2)": 3.0, "CCSD(T)": 3.4}, "spread_across_methods_in_powers_of_ten": 1.4, "in_ωB97M-V": {"set_by": "the saddle", "ΔH_kJ_per_mol": 132, "log10_of_the_prefactor_of_exp(−ΔH/RT)_per_s": 12.7}}}, "species": [{"species": "BiH2(NiPr2)", "name": "(diisopropylamido)dihydridobismuth", "formula": "C6H16BiN", "spin": "singlet", "starts_relaxed": {"by the learned potential": 32, "by DFT, until clearly higher": 3}, "in_PBE0-D3(BJ)": {"bonds_to_the_centre": [{"ligand": "H", "count": 1, "distances_Å": {"Bi–H": 1.79}, "bond_order": 0.96, "relaxed_force_constant_N_per_m": 193, "ligand's_intrinsic_charge_e": -0.11}, {"ligand": "H", "count": 1, "distances_Å": {"Bi–H": 1.808}, "bond_order": 0.93, "relaxed_force_constant_N_per_m": 177, "ligand's_intrinsic_charge_e": -0.14}, {"ligand": "NiPr2", "count": 1, "distances_Å": {"Bi–N": 2.136}, "bond_order": 0.87, "relaxed_force_constant_N_per_m": 213, "ligand's_intrinsic_charge_e": -0.32}], "angles_degrees": {"H–Bi–H": [89], "H–Bi–N": [91, 97]}, "centre's_charge_e": {"intrinsic": 0.57, "Bader": 1.07}, "dipole_moment_D": 0.79, "highest_filled_level_eV": -5.84, "orbital_gap_eV": 5.29, "zero_point_energy_kJ_per_mol": 543.0, "entropy_at_298_K_J_per_mol_K": 456, "strongest_harmonic_infrared_bands_[cm⁻¹,km/mol]": [[1224, 94], [1745, 270], [1811, 245], [3106, 64], [3119, 93]], "atoms_Å": "Bi 0.000 0.000 0.000; H -0.436 1.732 -0.121; H -0.838 -0.075 1.601; C 3.284 2.379 1.606; C 2.025 1.533 1.775; C 1.907 1.011 3.204; N 1.940 0.512 0.735; C 2.918 -0.568 0.780; C 3.420 -0.884 -0.622; C 2.440 -1.844 1.471; H 3.278 3.213 2.311; H 3.338 2.778 0.593; H 4.191 1.801 1.795; H 1.176 2.201 1.603; H 2.760 0.381 3.467; H 1.881 1.841 3.914; H 0.994 0.427 3.334; H 3.772 -0.192 1.354; H 3.828 0.011 -1.092; H 4.190 -1.659 -0.604; H 2.602 -1.250 -1.251; H 2.052 -1.639 2.469; H 1.645 -2.324 0.890; H 3.252 -2.570 1.560"}}, {"species": "BiH", "name": "bismuth monohydride", "formula": "HBi", "spin": "triplet", "⟨S²⟩_in_ωB97M-V": 2.005, "spins_tried": ["singlet", "triplet"], "starts_relaxed": {"by the learned potential": 18, "by DFT, until clearly higher": 2}, "in_PBE0-D3(BJ)": {"bonds_to_the_centre": [{"ligand": "H", "count": 1, "distances_Å": {"Bi–H": 1.792}, "bond_order": 0.99, "relaxed_force_constant_N_per_m": 194, "ligand's_intrinsic_charge_e": -0.09}], "centre's_charge_e": {"intrinsic": 0.09, "Bader": 0.29}, "centre's_intrinsic_spin_population": 2.06, "dipole_moment_D": 0.66, "highest_filled_level_eV": -6.15, "orbital_gap_eV": 3.42, "zero_point_energy_kJ_per_mol": 10.8, "entropy_at_298_K_J_per_mol_K": 214, "strongest_harmonic_infrared_bands_[cm⁻¹,km/mol]": [[1811, 232]], "atoms_Å": "Bi 0.000 0.000 0.000; H -0.210 0.771 1.604"}}, {"species": "HNiPr2", "name": "diisopropylamine", "formula": "C6H15N", "smiles": "CC(C)NC(C)C", "spin": "singlet"}], "run_times": ["search over shapes, conformers and spins, with the learned potential OrbMol-v2, 3 runs (2 to 24 atoms): 14 to 173 s each on 4 vCPUs (AMD EPYC).", "PBE0-D3(BJ) relaxations and vibrations, in the DFT code, 2 runs (22 to 24 atoms): 46 to 505 s each on 8 vCPUs (AMD EPYC, Intel Xeon).", "single points in four functionals, with PBE0's charges and bond orders, in the DFT code, 3 runs (22 to 24 atoms): 59 to 438 s each on 8 vCPUs (AMD EPYC).", "PBE0-D3(BJ) relaxations and vibrations, in the DFT code (2 atoms): 52 s on 4 vCPUs (AMD EPYC).", "single points in four functionals, with PBE0's charges and bond orders, in the DFT code (2 atoms): 19 s on 4 vCPUs (AMD EPYC).", "PBE0 single points without and with spin–orbit coupling, in the DFT code, 3 runs (22 to 24 atoms): 13 to 26 s each on 8 vCPUs (AMD EPYC).", "CCSD(T) in a triple-zeta basis, and MP2 in a quadruple-zeta one, in the DFT code, 2 runs (24 atoms): 396 to 1,106 s each on 32 vCPUs (AMD EPYC, Intel Xeon).", "PBE0 single points without and with spin–orbit coupling, in the DFT code (2 atoms): 5 s on 4 vCPUs (AMD EPYC).", "CCSD(T) in a triple-zeta basis, and MP2 in a quadruple-zeta one, in the DFT code (2 atoms): 8 s on 4 vCPUs (AMD EPYC).", "CCSD(T) in a triple-zeta basis, and MP2 in a quadruple-zeta one, in the DFT code (22 atoms): 198 s on 16 vCPUs (AMD EPYC).", "search for the saddle point, with the learned potential OrbMol-v2 (24 atoms): 524 s on 4 vCPUs (AMD EPYC).", "PBE0-D3(BJ) saddle search and vibrations, in the DFT code (24 atoms): 290 s on 8 vCPUs (AMD EPYC)."]}